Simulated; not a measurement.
{"formula": "TiPtIn2", "space_group": "Cmcm", "property": "magnetic moments under pressure", "method": {"name": "r²SCAN, from cells of slightly less and more volume with the shape and atoms relaxed, at 0 K", "program": "dft", "known_error": "In our tests of r²SCAN on three strongly magnetic metals, the net moment's fall with pressure was within 12% of the measured one in two of them, but three times too small in YFe₂, and in 29 crystals whose d ln m/d ln V was 1 or more, another meta-GGA found no magnetic order in half, and typically differed by a factor of two in the rest."}, "notes": ["The values leave out spin–orbit coupling.", "The remaining notes are on the crystal's structure and ground state.", "r²SCAN can give a metal moments that are too large, or that the real one lacks, and can choose the wrong order."], "caution": "The crystal's structure or ground state is in some doubt; see the notes after the results.", "structure": {"cell": {"a": 4.633, "b": 10.975, "c": 6.204}, "sites": [["Ti", "4c", 0, 0.0771, 0.25], ["Pt", "4c", 0, 0.8516, 0.25], ["In", "8f", 0, 0.3602, 0.0115]], "relaxed_in": "r²SCAN", "starting_structure": "a guess, made by putting other elements into a known structure and scaling its cell"}, "values": {"log_moment_slope_with_log_volume": 0.7, "hydrostatic_bulk_modulus_GPa": 89.1}, "ground_state": {"method": "r²SCAN", "program": "dft", "energy_above_hull_meV_per_atom": 195, "magnetic_order": "antiferromagnetic"}, "notes_on_the_results": {"notes": ["With 2% less and more volume (steps of 0.02 in ln V), and the shape and atoms relaxed, in the same magnetic order, the pressure changes by +1.94 and −1.63 GPa, which is a bulk modulus of 89.1 GPa. Each 1% of volume changes a by 0.24%, b by 0.82% and c by −0.06%.", "The integral of the spin density's size, which is 0.24 μB per atom, changes by −1.43% when squeezed and by +1.39% when stretched, so d ln m/d ln V is 0.70.", "The remaining notes are on the crystal's structure and ground state.", "The crystal's relaxation moved far from the starting structure.", "Started from a learned potential's guess instead, DFT relaxes the crystal into another form, with space group Cmcm and 19.09 Å³ per atom, which is 44 meV per atom lower, and which the energy above the hull doesn't count."]}, "run_times": {"this_property": ["r²SCAN relaxation in a fixed cell, 8 runs (16 atoms, 288 k-points, spin-polarised): from 34 s to 96 s (both of those: 4 steps) on 16 vCPUs, summing to 8.6 min."]}}